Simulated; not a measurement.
{"material": "amorphous Ge₁O₁.₇₁N₀.₁₉ on GaN", "family": "amorphous insulators on GaN and silicon carbide", "design": {"channel": "GaN", "host": "Ge", "guest": null, "share": 0.5, "nitrogen": 0.1}, "what": "one periodic stack of amorphous Ge₁O₁.₇₁N₀.₁₉ and GaN(0001), with two interfaces", "formula": "Ga120Ge42H18N128O81", "method": "Quenched from the melt with the learned potential PET-MAD, and partly relaxed in r²SCAN with the channel's inner planes held. The barriers use this stack's line-up, HSE06 edges for the channel, and dielectric-dependent PBE0 edges for the vibrating glass. The channel is two mirrored halves, whose backs are capped with hydrogen and face each other across a gap.", "check_against_measurements": {"summary": "Barriers for holes were compared with 18 photoemission values from three groups, mostly of simple oxides on GaN. A change of insulator within one group's values was 0.63 eV off, against 1.03 eV for predicting no change, but among the metal oxides alone it was hardly better than predicting no change. Barriers for electrons failed the same check (1.6 eV off, no better than no change), and oxynitrides, the interface's own dipole and the other properties are unchecked.", "properties": {"barrier for holes": {"bar": "missed, with an error in a change of 0.63 eV, where 0.5 was allowed and predicting no change gives 1.03", "least_change_taken_as_resolved": "0.65 eV"}}, "failed": {"barrier for electrons": "an error in a change of 1.63 eV, against a bar of 0.50 and 1.60 for predicting no change"}}, "known_limit": "Against 12 measured cases on GaN and SiC, ten of this method's conduction edges were within about 0.8 eV, as often high as low. MgO's was about 3 eV too low, and that of an oxide of Al and Ti 1.5 eV too high. So a change in the barrier for electrons between insulators was no better than predicting none.", "caveats": ["By our own rule, a cell is partly crystallised if its cations' strongest Bragg peak is over half a perfect crystal's. Glassy ones have 0.15 to 0.4 of it, and some lie between.", "The hybrid's gaps of these glasses can miss those of real films by about 2 eV either way. Silica's is 9.9 eV against a measured 8.9 (Afanas'ev and Stesmans, 2000), and MgO's barriers on GaN are 2.3 eV for holes and 0.1 for electrons, against a measured 1.2 and 2.8 (Supardan and colleagues, 2019)."], "quench_ps": 14.4, "partly_crystallised": false, "strongest_bragg_peak_of_the_cations": 0.214, "barriers_ev": {"electrons": 0.149, "holes": 2.539}, "r2scan_gap_at_one_k_point_ev": 1.552, "largest_force_left_ev_angstrom": 0.091, "structure_from_learned_potential": {"lattice_angstrom": [[9.567, 5.524, 0.0], [-9.567, 5.524, 0.0], [0.0, 0.0, 49.132]], "sites_fractional": [["Ga", 0.0003, 0.5011, 0.571], ["Ga", 0.1724, 0.8353, 0.5717], ["Ga", 0.0004, 0.9965, 0.5712], ["Ga", 0.1736, 0.3372, 0.5707], ["Ga", 0.3394, 0.666, 0.5685], ["Ga", 0.3352, 0.1621, 0.5735], ["Ga", 0.505, 0.5027, 0.5721], ["Ga", 0.668, 0.8352, 0.5689], ["Ga", 0.5018, 0.9998, 0.5702], ["Ga", 0.6572, 0.3247, 0.5708], ["Ga", 0.8338, 0.6658, 0.5724], ["Ga", 0.8435, 0.1701, 0.5735], ["N", 0.1706, 0.6681, 0.5585], ["N", 0.334, 0.0001, 0.5576], ["N", 0.1674, 0.1663, 0.5591], ["N", 0.3385, 0.4986, 0.557], ["N", 0.5027, 0.8328, 0.5559], ["N", 0.4946, 0.3324, 0.5577], ["N", 0.6713, 0.6695, 0.5581], ["N", 0.8362, 0.003, 0.5576], ["N", 0.6744, 0.1646, 0.5586], ["N", 0.828, 0.4938, 0.5587], ["N", 0.0037, 0.8302, 0.5582], ["N", 0.0045, 0.3367, 0.5586], ["Ga", 0.1672, 0.6675, 0.5184], ["Ga", 0.333, 0.0003, 0.5184], ["Ga", 0.1672, 0.1664, 0.5192], ["Ga", 0.3344, 0.4991, 0.5179], ["Ga", 0.5006, 0.8336, 0.5173], ["Ga", 0.4984, 0.3329, 0.5186], ["Ga", 0.6673, 0.6667, 0.5185], ["Ga", 0.834, 0.0012, 0.5184], ["Ga", 0.6685, 0.1662, 0.5188], ["Ga", 0.832, 0.4989, 0.5188], ["Ga", 0.0004, 0.8329, 0.5187], ["Ga", 0.0, 0.3331, 0.5188], ["N", 0.0, 0.5, 0.5052], ["N", 0.1667, 0.8333, 0.5052], ["N", 0.0, 0.0, 0.5052], ["N", 0.1667, 0.3333, 0.5052], ["N", 0.3333, 0.6667, 0.5052], ["N", 0.3333, 0.1667, 0.5052], ["N", 0.5, 0.5, 0.5052], ["N", 0.6667, 0.8333, 0.5052], ["N", 0.5, 0.0, 0.5052], ["N", 0.6667, 0.3333, 0.5052], ["N", 0.8333, 0.6667, 0.5052], ["N", 0.8333, 0.1667, 0.5052], ["Ga", 0.0, 0.5, 0.4653], ["Ga", 0.1667, 0.8333, 0.4653], ["Ga", 0.0, 0.0, 0.4653], ["Ga", 0.1667, 0.3333, 0.4653], ["Ga", 0.3333, 0.6667, 0.4653], ["Ga", 0.3333, 0.1667, 0.4653], ["Ga", 0.5, 0.5, 0.4653], ["Ga", 0.6667, 0.8333, 0.4653], ["Ga", 0.5, 0.0, 0.4653], ["Ga", 0.6667, 0.3333, 0.4653], ["Ga", 0.8333, 0.6667, 0.4653], ["Ga", 0.8333, 0.1667, 0.4653], ["N", 0.1667, 0.6667, 0.4523], ["N", 0.3333, 1.0, 0.4523], ["N", 0.1667, 0.1667, 0.4523], ["N", 0.3333, 0.5, 0.4523], ["N", 0.5, 0.8333, 0.4523], ["N", 0.5, 0.3333, 0.4523], ["N", 0.6667, 0.6667, 0.4523], ["N", 0.8333, 1.0, 0.4523], ["N", 0.6667, 0.1667, 0.4523], ["N", 0.8333, 0.5, 0.4523], ["N", 0.0, 0.8333, 0.4523], ["N", 1.0, 0.3333, 0.4523], ["Ga", 0.1667, 0.6667, 0.4125], ["Ga", 0.3333, 1.0, 0.4125], ["Ga", 0.1667, 0.1667, 0.4125], ["Ga", 0.3333, 0.5, 0.4125], ["Ga", 0.5, 0.8333, 0.4125], ["Ga", 0.5, 0.3333, 0.4125], ["Ga", 0.6667, 0.6667, 0.4125], ["Ga", 0.8333, 1.0, 0.4125], ["Ga", 0.6667, 0.1667, 0.4125], ["Ga", 0.8333, 0.5, 0.4125], ["Ga", 0.0, 0.8333, 0.4125], ["Ga", 1.0, 0.3333, 0.4125], ["N", 0.0, 0.5, 0.3995], ["N", 0.1667, 0.8333, 0.3995], ["N", 0.0, 0.0, 0.3995], ["N", 0.1667, 0.3333, 0.3995], ["N", 0.3333, 0.6667, 0.3995], ["N", 0.3333, 0.1667, 0.3995], ["N", 0.5, 0.5, 0.3995], ["N", 0.6667, 0.8333, 0.3995], ["N", 0.5, 0.0, 0.3995], ["N", 0.6667, 0.3333, 0.3995], ["N", 0.8333, 0.6667, 0.3995], ["N", 0.8333, 0.1667, 0.3995], ["Ga", 0.0, 0.5, 0.3596], ["Ga", 0.1667, 0.8333, 0.3596], ["Ga", 0.0, 0.0, 0.3596], ["Ga", 0.1667, 0.3333, 0.3596], ["Ga", 0.3333, 0.6667, 0.3596], ["Ga", 0.3333, 0.1667, 0.3596], ["Ga", 0.5, 0.5, 0.3596], ["Ga", 0.6667, 0.8333, 0.3596], ["Ga", 0.5, 0.0, 0.3596], ["Ga", 0.6667, 0.3333, 0.3596], ["Ga", 0.8333, 0.6667, 0.3596], ["Ga", 0.8333, 0.1667, 0.3596], ["N", 0.1667, 0.6667, 0.3466], ["N", 0.3333, 1.0, 0.3466], ["N", 0.1667, 0.1667, 0.3466], ["N", 0.3333, 0.5, 0.3466], ["N", 0.5, 0.8333, 0.3466], ["N", 0.5, 0.3333, 0.3466], ["N", 0.6667, 0.6667, 0.3466], ["N", 0.8333, 1.0, 0.3466], ["N", 0.6667, 0.1667, 0.3466], ["N", 0.8333, 0.5, 0.3466], ["N", 0.0, 0.8333, 0.3466], ["N", 1.0, 0.3333, 0.3466], ["H", 0.3333, 1.0, 0.3258], ["H", 0.1667, 0.1667, 0.3258], ["H", 0.3333, 0.5, 0.3258], ["H", 0.5, 0.8333, 0.3258], ["H", 0.6667, 0.6667, 0.3258], ["H", 0.6667, 0.1667, 0.3258], ["H", 0.8333, 0.5, 0.3258], ["H", 0.0, 0.8333, 0.3258], ["H", 1.0, 0.3333, 0.3258], ["Ga", 0.9997, 0.5012, 0.0006], ["Ga", 0.1668, 0.8344, 0.9986], ["Ga", 0.0004, 0.999, 0.0001], ["Ga", 0.1613, 0.3344, 0.0001], ["Ga", 0.332, 0.6703, 0.9973], ["Ga", 0.3297, 0.1701, 0.0019], ["Ga", 0.4989, 0.499, 0.0], ["Ga", 0.6644, 0.8289, 0.9996], ["Ga", 0.4976, 0.9978, 0.0021], ["Ga", 0.6634, 0.3307, 0.0017], ["Ga", 0.8323, 0.6659, 0.9998], ["Ga", 0.832, 0.1661, 0.0004], ["N", 0.167, 0.6687, 0.0128], ["N", 0.3328, 0.0037, 0.013], ["N", 0.164, 0.1687, 0.0143], ["N", 0.3327, 0.5029, 0.0113], ["N", 0.4991, 0.832, 0.0131], ["N", 0.499, 0.3343, 0.0138], ["N", 0.6645, 0.6635, 0.0137], ["N", 0.8315, 0.9978, 0.0124], ["N", 0.6639, 0.1645, 0.0139], ["N", 0.8302, 0.4978, 0.0128], ["N", 0.0003, 0.8315, 0.0127], ["N", 0.9962, 0.333, 0.0143], ["Ga", 0.1674, 0.6673, 0.0523], ["Ga", 0.3328, 0.0002, 0.0529], ["Ga", 0.1659, 0.1671, 0.0532], ["Ga", 0.3333, 0.5009, 0.0519], ["Ga", 0.4998, 0.8322, 0.0526], ["Ga", 0.5, 0.3339, 0.0533], ["Ga", 0.6666, 0.6663, 0.0528], ["Ga", 0.8331, 0.9995, 0.0523], ["Ga", 0.6668, 0.1663, 0.0533], ["Ga", 0.8335, 0.5002, 0.0527], ["Ga", 0.0005, 0.833, 0.0524], ["Ga", 0.9997, 0.3333, 0.0531], ["N", 0.0, 0.5, 0.0659], ["N", 0.1667, 0.8333, 0.0659], ["N", 0.0, 0.0, 0.0659], ["N", 0.1667, 0.3333, 0.0659], ["N", 0.3333, 0.6667, 0.0659], ["N", 0.3333, 0.1667, 0.0659], ["N", 0.5, 0.5, 0.0659], ["N", 0.6667, 0.8333, 0.0659], ["N", 0.5, 0.0, 0.0659], ["N", 0.6667, 0.3333, 0.0659], ["N", 0.8333, 0.6667, 0.0659], ["N", 0.8333, 0.1667, 0.0659], ["Ga", 0.0, 0.5, 0.1057], ["Ga", 0.1667, 0.8333, 0.1057], ["Ga", 0.0, 0.0, 0.1057], ["Ga", 0.1667, 0.3333, 0.1057], ["Ga", 0.3333, 0.6667, 0.1057], ["Ga", 0.3333, 0.1667, 0.1057], ["Ga", 0.5, 0.5, 0.1057], ["Ga", 0.6667, 0.8333, 0.1057], ["Ga", 0.5, 0.0, 0.1057], ["Ga", 0.6667, 0.3333, 0.1057], ["Ga", 0.8333, 0.6667, 0.1057], ["Ga", 0.8333, 0.1667, 0.1057], ["N", 0.1667, 0.6667, 0.1188], ["N", 0.3333, 1.0, 0.1188], ["N", 0.1667, 0.1667, 0.1188], ["N", 0.3333, 0.5, 0.1188], ["N", 0.5, 0.8333, 0.1188], ["N", 0.5, 0.3333, 0.1188], ["N", 0.6667, 0.6667, 0.1188], ["N", 0.8333, 1.0, 0.1188], ["N", 0.6667, 0.1667, 0.1188], ["N", 0.8333, 0.5, 0.1188], ["N", 0.0, 0.8333, 0.1188], ["N", 1.0, 0.3333, 0.1188], ["Ga", 0.1667, 0.6667, 0.1586], ["Ga", 0.3333, 1.0, 0.1586], ["Ga", 0.1667, 0.1667, 0.1586], ["Ga", 0.3333, 0.5, 0.1586], ["Ga", 0.5, 0.8333, 0.1586], ["Ga", 0.5, 0.3333, 0.1586], ["Ga", 0.6667, 0.6667, 0.1586], ["Ga", 0.8333, 1.0, 0.1586], ["Ga", 0.6667, 0.1667, 0.1586], ["Ga", 0.8333, 0.5, 0.1586], ["Ga", 0.0, 0.8333, 0.1586], ["Ga", 1.0, 0.3333, 0.1586], ["N", 0.0, 0.5, 0.1716], ["N", 0.1667, 0.8333, 0.1716], ["N", 0.0, 0.0, 0.1716], ["N", 0.1667, 0.3333, 0.1716], ["N", 0.3333, 0.6667, 0.1716], ["N", 0.3333, 0.1667, 0.1716], ["N", 0.5, 0.5, 0.1716], ["N", 0.6667, 0.8333, 0.1716], ["N", 0.5, 0.0, 0.1716], ["N", 0.6667, 0.3333, 0.1716], ["N", 0.8333, 0.6667, 0.1716], ["N", 0.8333, 0.1667, 0.1716], ["Ga", 0.0, 0.5, 0.2114], ["Ga", 0.1667, 0.8333, 0.2114], ["Ga", 0.0, 0.0, 0.2114], ["Ga", 0.1667, 0.3333, 0.2114], ["Ga", 0.3333, 0.6667, 0.2114], ["Ga", 0.3333, 0.1667, 0.2114], ["Ga", 0.5, 0.5, 0.2114], ["Ga", 0.6667, 0.8333, 0.2114], ["Ga", 0.5, 0.0, 0.2114], ["Ga", 0.6667, 0.3333, 0.2114], ["Ga", 0.8333, 0.6667, 0.2114], ["Ga", 0.8333, 0.1667, 0.2114], ["N", 0.1667, 0.6667, 0.2245], ["N", 0.3333, 1.0, 0.2245], ["N", 0.1667, 0.1667, 0.2245], ["N", 0.3333, 0.5, 0.2245], ["N", 0.5, 0.8333, 0.2245], ["N", 0.5, 0.3333, 0.2245], ["N", 0.6667, 0.6667, 0.2245], ["N", 0.8333, 1.0, 0.2245], ["N", 0.6667, 0.1667, 0.2245], ["N", 0.8333, 0.5, 0.2245], ["N", 0.0, 0.8333, 0.2245], ["N", 1.0, 0.3333, 0.2245], ["H", 0.3333, 1.0, 0.2452], ["H", 0.1667, 0.1667, 0.2452], ["H", 0.3333, 0.5, 0.2452], ["H", 0.5, 0.8333, 0.2452], ["H", 0.6667, 0.6667, 0.2452], ["H", 0.6667, 0.1667, 0.2452], ["H", 0.8333, 0.5, 0.2452], ["H", 0.0, 0.8333, 0.2452], ["H", 1.0, 0.3333, 0.2452], ["O", 0.1086, 0.4337, 0.6504], ["O", 0.8233, 0.4046, 0.6933], ["O", 0.1947, 0.7912, 0.8544], ["Ge", 0.0045, 0.0172, 0.6673], ["O", 0.9261, 0.4203, 0.8634], ["Ge", 0.9875, 0.3404, 0.9502], ["O", 0.1388, 0.1734, 0.9152], ["O", 0.3025, 0.0413, 0.7705], ["O", 0.5686, 0.9061, 0.6518], ["O", 0.0214, 0.5691, 0.7593], ["Ge", 0.9479, 0.0137, 0.8373], ["O", 0.7771, 0.3291, 0.7465], ["O", 0.5249, 0.0362, 0.7436], ["O", 0.6168, 0.4147, 0.9185], ["O", 0.965, 0.0475, 0.8719], ["O", 0.6764, 0.6814, 0.9137], ["O", 0.5072, 0.9951, 0.9628], ["Ge", 0.6927, 0.6496, 0.7822], ["N", 0.3915, 0.0378, 0.6506], ["Ge", 0.8208, 0.5559, 0.6789], ["Ge", 0.434, 0.3082, 0.7211], ["Ge", 0.1486, 0.5108, 0.7639], ["Ge", 0.1159, 0.0646, 0.888], ["Ge", 0.4215, 0.6395, 0.8012], ["O", 0.5636, 0.5185, 0.6073], ["O", 0.4693, 0.4917, 0.875], ["N", 0.6975, 0.5162, 0.8623], ["O", 0.0607, 0.0957, 0.7593], ["Ge", 0.4355, 0.5913, 0.7368], ["Ge", 0.0138, 0.4951, 0.8946], ["O", 0.6165, 0.0843, 0.6919], ["O", 0.599, 0.1827, 0.7913], ["O", 0.6727, 0.2759, 0.6498], ["O", 0.8714, 0.3992, 0.8019], ["O", 0.655, 0.8641, 0.6069], ["Ge", 0.9305, 0.5783, 0.7944], ["O", 0.0391, 0.0107, 0.9639], ["O", 0.2439, 0.1699, 0.8645], ["O", 0.1017, 0.9373, 0.6587], ["O", 0.9678, 0.3515, 0.9149], ["O", 0.4151, 0.5441, 0.6534], ["Ge", 0.53, 0.4897, 0.6416], ["O", 0.361, 0.8561, 0.6972], ["O", 0.3449, 0.7034, 0.9603], ["O", 0.2535, 0.5151, 0.737], ["O", 0.1106, 0.9084, 0.8957], ["O", 0.2626, 0.1014, 0.6085], ["Ge", 0.4731, 0.9613, 0.6711], ["Ge", 0.6576, 0.1499, 0.9488], ["O", 0.4387, 0.3095, 0.6463], ["O", 0.8451, 0.6472, 0.6091], ["N", 0.8213, 0.188, 0.9621], ["O", 0.7621, 0.829, 0.7765], ["O", 0.9832, 0.011, 0.7029], ["Ge", 0.3725, 0.16, 0.846], ["O", 0.3072, 0.7171, 0.6438], ["O", 0.9706, 0.638, 0.659], ["O", 0.4733, 0.1197, 0.8679], ["Ge", 0.6653, 0.2554, 0.6851], ["O", 0.5005, 0.5869, 0.7715], ["O", 0.4765, 0.4854, 0.718], ["Ge", 0.1364, 0.8595, 0.8286], ["Ge", 0.4926, 0.3184, 0.9439], ["O", 0.5489, 0.2179, 0.6001], ["Ge", 0.5063, 0.2069, 0.6341], ["N", 0.129, 0.3157, 0.9621], ["O", 0.3939, 0.1685, 0.9223], ["O", 0.2509, 0.597, 0.7921], ["O", 0.1041, 0.7792, 0.7934], ["Ge", 0.1898, 0.8674, 0.7624], ["O", 0.3274, 0.2318, 0.9652], ["N", 0.8059, 0.5863, 0.7704], ["O", 0.9946, 0.8851, 0.8328], ["Ge", 0.5361, 0.4892, 0.8412], ["Ge", 0.0447, 0.2784, 0.6308], ["Ge", 0.6202, 0.5303, 0.8938], ["Ge", 0.1015, 0.0449, 0.7288], ["O", 0.6079, 0.2757, 0.9639], ["O", 0.2608, 0.1814, 0.7164], ["O", 0.7697, 0.9411, 0.8295], ["O", 0.1931, 0.3731, 0.6084], ["O", 0.9583, 0.6285, 0.89], ["O", 0.4673, 0.3158, 0.8282], ["Ge", 0.4672, 0.8161, 0.6229], ["Ge", 0.1493, 0.173, 0.9501], ["O", 0.663, 0.6109, 0.816], ["O", 0.2882, 0.022, 0.8227], ["O", 0.5297, 0.4914, 0.9614], ["O", 0.6513, 0.7934, 0.9632], ["O", 0.0886, 0.8819, 0.7369], ["O", 0.8417, 0.6173, 0.714], ["Ge", 0.4807, 0.138, 0.7647], ["O", 0.5217, 0.8238, 0.799], ["O", 0.498, 0.2964, 0.7531], ["O", 0.0432, 0.1531, 0.8142], ["O", 0.8315, 0.9366, 0.6558], ["Ge", 0.2243, 0.9731, 0.6327], ["O", 0.5384, 0.2911, 0.6977], ["Ge", 0.9905, 0.166, 0.7812], ["O", 0.9527, 0.6353, 0.8283], ["Ge", 0.7737, 0.2559, 0.7799], ["O", 0.5141, 0.7705, 0.7312], ["O", 0.4077, 0.5387, 0.8282], ["O", 0.0888, 0.1853, 0.6541], ["Ge", 0.8231, 0.9798, 0.6217], ["O", 0.0044, 0.4933, 0.9638], ["O", 0.209, 0.8623, 0.9625], ["Ge", 0.4581, 0.0806, 0.9025], ["Ge", 0.1803, 0.7938, 0.8906], ["O", 0.1813, 0.6353, 0.9008], ["O", 0.4295, 0.9223, 0.6031], ["O", 0.8209, 0.6617, 0.9628], ["Ge", 0.843, 0.5094, 0.74], ["O", 0.3906, 0.6477, 0.6044], ["N", 0.8797, 0.1645, 0.613], ["O", 0.2789, 0.7829, 0.7511], ["O", 0.0163, 0.5223, 0.6082], ["Ge", 0.8667, 0.5426, 0.8586], ["Ge", 0.706, 0.9276, 0.7963], ["Ge", 0.339, 0.8443, 0.9464], ["O", 0.6787, 0.5584, 0.6643], ["N", 0.3506, 0.894, 0.9102], ["Ge", 0.427, 0.8688, 0.7296], ["O", 0.1406, 0.8134, 0.6123], ["Ge", 0.9867, 0.6473, 0.6233], ["Ge", 0.2751, 0.5463, 0.6356], ["N", 0.8011, 0.1032, 0.7806], ["Ge", 0.6794, 0.6663, 0.9489], ["O", 0.6305, 0.1387, 0.9141], ["O", 0.0385, 0.3351, 0.7704], ["O", 0.9459, 0.9458, 0.6064]]}, "structure_after_r2scan": {"lattice_angstrom": [[9.567, 5.524, 0.0], [-9.567, 5.524, 0.0], [0.0, 0.0, 49.132]], "sites_fractional": [["Ga", 0.9995, 0.4991, 0.5704], ["Ga", 0.1703, 0.8337, 0.571], ["Ga", 0.0002, 0.996, 0.5713], ["Ga", 0.1739, 0.3361, 0.5709], ["Ga", 0.3385, 0.6647, 0.5683], ["Ga", 0.3413, 0.1635, 0.574], ["Ga", 0.505, 0.5022, 0.5716], ["Ga", 0.6676, 0.8353, 0.5687], ["Ga", 0.5005, 0.9987, 0.5701], ["Ga", 0.6546, 0.3242, 0.5702], ["Ga", 0.8325, 0.6641, 0.5719], ["Ga", 0.8432, 0.1704, 0.5734], ["N", 0.1699, 0.6671, 0.5584], ["N", 0.333, 0.9987, 0.5577], ["N", 0.1696, 0.1653, 0.5599], ["N", 0.3379, 0.4979, 0.5571], ["N", 0.5018, 0.832, 0.556], ["N", 0.4952, 0.3346, 0.5567], ["N", 0.6708, 0.6695, 0.5582], ["N", 0.8364, 0.0029, 0.5578], ["N", 0.6733, 0.1643, 0.5589], ["N", 0.8275, 0.4927, 0.5586], ["N", 0.0023, 0.8297, 0.5582], ["N", 0.0051, 0.3353, 0.5586], ["Ga", 0.1672, 0.6674, 0.5182], ["Ga", 0.3329, 0.0005, 0.5183], ["Ga", 0.1677, 0.1665, 0.5194], ["Ga", 0.3343, 0.4989, 0.5178], ["Ga", 0.5005, 0.8336, 0.5173], ["Ga", 0.4984, 0.3332, 0.518], ["Ga", 0.6672, 0.6667, 0.5184], ["Ga", 0.8341, 0.0012, 0.5184], ["Ga", 0.6684, 0.1662, 0.5188], ["Ga", 0.8318, 0.4988, 0.5186], ["Ga", 0.0002, 0.8329, 0.5185], ["Ga", 0.0002, 0.3329, 0.5186], ["N", 0.0, 0.5, 0.5052], ["N", 0.1667, 0.8333, 0.5052], ["N", 0.0, 0.0, 0.5052], ["N", 0.1667, 0.3333, 0.5052], ["N", 0.3333, 0.6667, 0.5052], ["N", 0.3333, 0.1667, 0.5052], ["N", 0.5, 0.5, 0.5052], ["N", 0.6667, 0.8333, 0.5052], ["N", 0.5, 0.0, 0.5052], ["N", 0.6667, 0.3333, 0.5052], ["N", 0.8333, 0.6667, 0.5052], ["N", 0.8333, 0.1667, 0.5052], ["Ga", 0.0, 0.5, 0.4653], ["Ga", 0.1667, 0.8333, 0.4653], ["Ga", 0.0, 0.0, 0.4653], ["Ga", 0.1667, 0.3333, 0.4653], ["Ga", 0.3333, 0.6667, 0.4653], ["Ga", 0.3333, 0.1667, 0.4653], ["Ga", 0.5, 0.5, 0.4653], ["Ga", 0.6667, 0.8333, 0.4653], ["Ga", 0.5, 0.0, 0.4653], ["Ga", 0.6667, 0.3333, 0.4653], ["Ga", 0.8333, 0.6667, 0.4653], ["Ga", 0.8333, 0.1667, 0.4653], ["N", 0.1667, 0.6667, 0.4523], ["N", 0.3333, 1.0, 0.4523], ["N", 0.1667, 0.1667, 0.4523], ["N", 0.3333, 0.5, 0.4523], ["N", 0.5, 0.8333, 0.4523], ["N", 0.5, 0.3333, 0.4523], ["N", 0.6667, 0.6667, 0.4523], ["N", 0.8333, 1.0, 0.4523], ["N", 0.6667, 0.1667, 0.4523], ["N", 0.8333, 0.5, 0.4523], ["N", 0.0, 0.8333, 0.4523], ["N", 1.0, 0.3333, 0.4523], ["Ga", 0.1667, 0.6667, 0.4125], ["Ga", 0.3333, 1.0, 0.4125], ["Ga", 0.1667, 0.1667, 0.4125], ["Ga", 0.3333, 0.5, 0.4125], ["Ga", 0.5, 0.8333, 0.4125], ["Ga", 0.5, 0.3333, 0.4125], ["Ga", 0.6667, 0.6667, 0.4125], ["Ga", 0.8333, 1.0, 0.4125], ["Ga", 0.6667, 0.1667, 0.4125], ["Ga", 0.8333, 0.5, 0.4125], ["Ga", 0.0, 0.8333, 0.4125], ["Ga", 1.0, 0.3333, 0.4125], ["N", 0.0, 0.5, 0.3995], ["N", 0.1667, 0.8333, 0.3995], ["N", 0.0, 0.0, 0.3995], ["N", 0.1667, 0.3333, 0.3995], ["N", 0.3333, 0.6667, 0.3995], ["N", 0.3333, 0.1667, 0.3995], ["N", 0.5, 0.5, 0.3995], ["N", 0.6667, 0.8333, 0.3995], ["N", 0.5, 0.0, 0.3995], ["N", 0.6667, 0.3333, 0.3995], ["N", 0.8333, 0.6667, 0.3995], ["N", 0.8333, 0.1667, 0.3995], ["Ga", 0.0, 0.5, 0.3596], ["Ga", 0.1667, 0.8333, 0.3596], ["Ga", 0.0, 0.0, 0.3596], ["Ga", 0.1667, 0.3333, 0.3596], ["Ga", 0.3333, 0.6667, 0.3596], ["Ga", 0.3333, 0.1667, 0.3596], ["Ga", 0.5, 0.5, 0.3596], ["Ga", 0.6667, 0.8333, 0.3596], ["Ga", 0.5, 0.0, 0.3596], ["Ga", 0.6667, 0.3333, 0.3596], ["Ga", 0.8333, 0.6667, 0.3596], ["Ga", 0.8333, 0.1667, 0.3596], ["N", 0.1667, 0.6667, 0.3466], ["N", 0.3333, 1.0, 0.3466], ["N", 0.1667, 0.1667, 0.3466], ["N", 0.3333, 0.5, 0.3466], ["N", 0.5, 0.8333, 0.3466], ["N", 0.5, 0.3333, 0.3466], ["N", 0.6667, 0.6667, 0.3466], ["N", 0.8333, 1.0, 0.3466], ["N", 0.6667, 0.1667, 0.3466], ["N", 0.8333, 0.5, 0.3466], ["N", 0.0, 0.8333, 0.3466], ["N", 1.0, 0.3333, 0.3466], ["H", 0.3333, 1.0, 0.3258], ["H", 0.1667, 0.1667, 0.3258], ["H", 0.3333, 0.5, 0.3258], ["H", 0.5, 0.8333, 0.3258], ["H", 0.6667, 0.6667, 0.3258], ["H", 0.6667, 0.1667, 0.3258], ["H", 0.8333, 0.5, 0.3258], ["H", 0.0, 0.8333, 0.3258], ["H", 1.0, 0.3333, 0.3258], ["Ga", 0.9998, 0.5028, 0.0005], ["Ga", 0.1666, 0.8354, 0.9985], ["Ga", 0.0001, 0.9999, 0.0001], ["Ga", 0.1611, 0.336, 0.0001], ["Ga", 0.3322, 0.6718, 0.9974], ["Ga", 0.3295, 0.1712, 0.002], ["Ga", 0.4989, 0.5002, 0.0003], ["Ga", 0.6641, 0.8307, 0.0], ["Ga", 0.4972, 0.9991, 0.0022], ["Ga", 0.6632, 0.332, 0.0018], ["Ga", 0.8323, 0.6673, 0.9997], ["Ga", 0.832, 0.1675, 0.0004], ["N", 0.1672, 0.6699, 0.0128], ["N", 0.3324, 0.0047, 0.0129], ["N", 0.1639, 0.17, 0.0141], ["N", 0.3328, 0.5041, 0.0112], ["N", 0.4988, 0.8336, 0.0132], ["N", 0.4989, 0.3352, 0.0137], ["N", 0.6645, 0.6647, 0.0137], ["N", 0.8319, 0.9994, 0.0124], ["N", 0.6639, 0.1659, 0.0137], ["N", 0.8302, 0.4992, 0.0127], ["N", 0.0002, 0.8328, 0.0126], ["N", 0.9962, 0.3344, 0.0142], ["Ga", 0.1673, 0.6674, 0.0523], ["Ga", 0.3326, 0.0002, 0.0529], ["Ga", 0.1657, 0.1672, 0.0532], ["Ga", 0.3332, 0.5011, 0.052], ["Ga", 0.4996, 0.8324, 0.0528], ["Ga", 0.4999, 0.334, 0.0534], ["Ga", 0.6667, 0.6664, 0.0529], ["Ga", 0.8333, 0.9998, 0.0524], ["Ga", 0.6667, 0.1665, 0.0533], ["Ga", 0.8335, 0.5005, 0.0527], ["Ga", 0.0004, 0.8332, 0.0524], ["Ga", 0.9997, 0.3335, 0.0532], ["N", 0.0, 0.5, 0.0659], ["N", 0.1667, 0.8333, 0.0659], ["N", 0.0, 0.0, 0.0659], ["N", 0.1667, 0.3333, 0.0659], ["N", 0.3333, 0.6667, 0.0659], ["N", 0.3333, 0.1667, 0.0659], ["N", 0.5, 0.5, 0.0659], ["N", 0.6667, 0.8333, 0.0659], ["N", 0.5, 0.0, 0.0659], ["N", 0.6667, 0.3333, 0.0659], ["N", 0.8333, 0.6667, 0.0659], ["N", 0.8333, 0.1667, 0.0659], ["Ga", 0.0, 0.5, 0.1057], ["Ga", 0.1667, 0.8333, 0.1057], ["Ga", 0.0, 0.0, 0.1057], ["Ga", 0.1667, 0.3333, 0.1057], ["Ga", 0.3333, 0.6667, 0.1057], ["Ga", 0.3333, 0.1667, 0.1057], ["Ga", 0.5, 0.5, 0.1057], ["Ga", 0.6667, 0.8333, 0.1057], ["Ga", 0.5, 0.0, 0.1057], ["Ga", 0.6667, 0.3333, 0.1057], ["Ga", 0.8333, 0.6667, 0.1057], ["Ga", 0.8333, 0.1667, 0.1057], ["N", 0.1667, 0.6667, 0.1188], ["N", 0.3333, 1.0, 0.1188], ["N", 0.1667, 0.1667, 0.1188], ["N", 0.3333, 0.5, 0.1188], ["N", 0.5, 0.8333, 0.1188], ["N", 0.5, 0.3333, 0.1188], ["N", 0.6667, 0.6667, 0.1188], ["N", 0.8333, 1.0, 0.1188], ["N", 0.6667, 0.1667, 0.1188], ["N", 0.8333, 0.5, 0.1188], ["N", 0.0, 0.8333, 0.1188], ["N", 1.0, 0.3333, 0.1188], ["Ga", 0.1667, 0.6667, 0.1586], ["Ga", 0.3333, 1.0, 0.1586], ["Ga", 0.1667, 0.1667, 0.1586], ["Ga", 0.3333, 0.5, 0.1586], ["Ga", 0.5, 0.8333, 0.1586], ["Ga", 0.5, 0.3333, 0.1586], ["Ga", 0.6667, 0.6667, 0.1586], ["Ga", 0.8333, 1.0, 0.1586], ["Ga", 0.6667, 0.1667, 0.1586], ["Ga", 0.8333, 0.5, 0.1586], ["Ga", 0.0, 0.8333, 0.1586], ["Ga", 1.0, 0.3333, 0.1586], ["N", 0.0, 0.5, 0.1716], ["N", 0.1667, 0.8333, 0.1716], ["N", 0.0, 0.0, 0.1716], ["N", 0.1667, 0.3333, 0.1716], ["N", 0.3333, 0.6667, 0.1716], ["N", 0.3333, 0.1667, 0.1716], ["N", 0.5, 0.5, 0.1716], ["N", 0.6667, 0.8333, 0.1716], ["N", 0.5, 0.0, 0.1716], ["N", 0.6667, 0.3333, 0.1716], ["N", 0.8333, 0.6667, 0.1716], ["N", 0.8333, 0.1667, 0.1716], ["Ga", 0.0, 0.5, 0.2114], ["Ga", 0.1667, 0.8333, 0.2114], ["Ga", 0.0, 0.0, 0.2114], ["Ga", 0.1667, 0.3333, 0.2114], ["Ga", 0.3333, 0.6667, 0.2114], ["Ga", 0.3333, 0.1667, 0.2114], ["Ga", 0.5, 0.5, 0.2114], ["Ga", 0.6667, 0.8333, 0.2114], ["Ga", 0.5, 0.0, 0.2114], ["Ga", 0.6667, 0.3333, 0.2114], ["Ga", 0.8333, 0.6667, 0.2114], ["Ga", 0.8333, 0.1667, 0.2114], ["N", 0.1667, 0.6667, 0.2245], ["N", 0.3333, 1.0, 0.2245], ["N", 0.1667, 0.1667, 0.2245], ["N", 0.3333, 0.5, 0.2245], ["N", 0.5, 0.8333, 0.2245], ["N", 0.5, 0.3333, 0.2245], ["N", 0.6667, 0.6667, 0.2245], ["N", 0.8333, 1.0, 0.2245], ["N", 0.6667, 0.1667, 0.2245], ["N", 0.8333, 0.5, 0.2245], ["N", 0.0, 0.8333, 0.2245], ["N", 1.0, 0.3333, 0.2245], ["H", 0.3333, 1.0, 0.2452], ["H", 0.1667, 0.1667, 0.2452], ["H", 0.3333, 0.5, 0.2452], ["H", 0.5, 0.8333, 0.2452], ["H", 0.6667, 0.6667, 0.2452], ["H", 0.6667, 0.1667, 0.2452], ["H", 0.8333, 0.5, 0.2452], ["H", 0.0, 0.8333, 0.2452], ["H", 1.0, 0.3333, 0.2452], ["O", 0.1097, 0.436, 0.6509], ["O", 0.8186, 0.3905, 0.6877], ["O", 0.1957, 0.7957, 0.8541], ["Ge", 0.9981, 0.0179, 0.6681], ["O", 0.9194, 0.427, 0.8637], ["Ge", 0.9862, 0.3419, 0.9501], ["O", 0.1426, 0.1792, 0.9151], ["O", 0.3096, 0.0453, 0.7707], ["O", 0.5649, 0.9029, 0.6523], ["O", 0.0293, 0.5795, 0.7585], ["Ge", 0.9577, 0.0266, 0.8364], ["O", 0.7857, 0.3373, 0.7461], ["O", 0.5327, 0.04, 0.7441], ["O", 0.6123, 0.4161, 0.9179], ["O", 0.9703, 0.0535, 0.8712], ["O", 0.6683, 0.6843, 0.9143], ["O", 0.5059, 0.9974, 0.9627], ["Ge", 0.6994, 0.6584, 0.782], ["N", 0.3739, 0.026, 0.6512], ["Ge", 0.8193, 0.546, 0.6773], ["Ge", 0.4379, 0.3115, 0.7205], ["Ge", 0.156, 0.5217, 0.7627], ["Ge", 0.1211, 0.0723, 0.8878], ["Ge", 0.4293, 0.649, 0.8003], ["O", 0.558, 0.5097, 0.6072], ["O", 0.4637, 0.4914, 0.8748], ["N", 0.6985, 0.5334, 0.8629], ["O", 0.0688, 0.1019, 0.7599], ["Ge", 0.4411, 0.5978, 0.736], ["Ge", 0.0104, 0.4987, 0.8947], ["O", 0.6011, 0.0798, 0.6912], ["O", 0.6081, 0.1929, 0.7909], ["O", 0.6462, 0.2562, 0.6462], ["O", 0.8807, 0.4099, 0.8014], ["O", 0.6561, 0.8638, 0.607], ["Ge", 0.9361, 0.5887, 0.795], ["O", 0.037, 0.0124, 0.9635], ["O", 0.2463, 0.1745, 0.8636], ["O", 0.0857, 0.9287, 0.6595], ["O", 0.9642, 0.3544, 0.9147], ["O", 0.4173, 0.5476, 0.6533], ["Ge", 0.5263, 0.4853, 0.6415], ["O", 0.3559, 0.8495, 0.6979], ["O", 0.3436, 0.7044, 0.9602], ["O", 0.2594, 0.524, 0.7358], ["O", 0.1137, 0.9145, 0.8943], ["O", 0.2685, 0.1005, 0.6108], ["Ge", 0.4604, 0.9515, 0.6704], ["Ge", 0.6569, 0.1518, 0.9489], ["O", 0.427, 0.3061, 0.6472], ["O", 0.8409, 0.6446, 0.6087], ["N", 0.8208, 0.1891, 0.962], ["O", 0.7684, 0.8372, 0.7759], ["O", 0.9827, 0.0131, 0.704], ["Ge", 0.38, 0.1688, 0.8461], ["O", 0.3069, 0.7186, 0.6436], ["O", 0.9711, 0.6363, 0.6582], ["O", 0.4784, 0.1266, 0.8682], ["Ge", 0.6536, 0.2481, 0.6812], ["O", 0.5073, 0.5952, 0.7708], ["O", 0.4804, 0.4889, 0.7179], ["Ge", 0.1461, 0.8718, 0.8285], ["Ge", 0.4918, 0.3206, 0.944], ["O", 0.5261, 0.2135, 0.598], ["Ge", 0.4746, 0.1918, 0.632], ["N", 0.1285, 0.3177, 0.9618], ["O", 0.395, 0.1704, 0.9223], ["O", 0.2577, 0.601, 0.7914], ["O", 0.1123, 0.7828, 0.794], ["Ge", 0.1968, 0.8715, 0.7626], ["O", 0.3264, 0.2322, 0.9651], ["N", 0.8142, 0.5966, 0.7703], ["O", 0.0058, 0.9007, 0.8296], ["Ge", 0.5386, 0.4981, 0.8412], ["Ge", 0.0436, 0.2803, 0.6313], ["Ge", 0.6134, 0.5346, 0.8942], ["Ge", 0.1049, 0.0486, 0.7291], ["O", 0.6085, 0.2789, 0.9636], ["O", 0.2644, 0.1825, 0.7164], ["O", 0.7792, 0.9501, 0.8285], ["O", 0.1916, 0.3732, 0.6088], ["O", 0.9594, 0.6367, 0.8907], ["O", 0.4738, 0.3248, 0.8284], ["Ge", 0.4692, 0.8161, 0.6227], ["Ge", 0.1492, 0.1749, 0.9502], ["O", 0.6674, 0.6149, 0.8154], ["O", 0.3012, 0.0303, 0.8227], ["O", 0.5286, 0.4927, 0.9614], ["O", 0.6496, 0.797, 0.9635], ["O", 0.093, 0.8861, 0.7377], ["O", 0.8469, 0.6082, 0.7124], ["Ge", 0.4878, 0.1436, 0.7645], ["O", 0.5294, 0.8332, 0.7981], ["O", 0.503, 0.3002, 0.7525], ["O", 0.0525, 0.1695, 0.814], ["O", 0.8264, 0.9391, 0.6563], ["Ge", 0.2077, 0.9608, 0.6337], ["O", 0.5442, 0.3001, 0.6971], ["Ge", 0.0001, 0.1782, 0.7807], ["O", 0.948, 0.6434, 0.8287], ["Ge", 0.7826, 0.2655, 0.7795], ["O", 0.5219, 0.7773, 0.7308], ["O", 0.4144, 0.5494, 0.8276], ["O", 0.0854, 0.1861, 0.6551], ["Ge", 0.8239, 0.9815, 0.6218], ["O", 0.0032, 0.495, 0.9636], ["O", 0.2059, 0.8615, 0.9621], ["Ge", 0.4599, 0.083, 0.9027], ["Ge", 0.1814, 0.7969, 0.8904], ["O", 0.1804, 0.6361, 0.8995], ["O", 0.4367, 0.9284, 0.6038], ["O", 0.8194, 0.6645, 0.9626], ["Ge", 0.8511, 0.5174, 0.7407], ["O", 0.3893, 0.6478, 0.6044], ["N", 0.8802, 0.1655, 0.6131], ["O", 0.2868, 0.788, 0.7515], ["O", 0.0117, 0.516, 0.6078], ["Ge", 0.8653, 0.5534, 0.8593], ["Ge", 0.7137, 0.9379, 0.7955], ["Ge", 0.3382, 0.846, 0.9465], ["O", 0.6786, 0.5545, 0.6634], ["N", 0.3497, 0.8964, 0.9102], ["Ge", 0.4337, 0.8745, 0.7294], ["O", 0.1342, 0.8085, 0.612], ["Ge", 0.9811, 0.6408, 0.6225], ["Ge", 0.2754, 0.5474, 0.6357], ["N", 0.8106, 0.1141, 0.7803], ["Ge", 0.6768, 0.6693, 0.9495], ["O", 0.6322, 0.1406, 0.9141], ["O", 0.0447, 0.3449, 0.7689], ["O", 0.9501, 0.9503, 0.607]]}, "definitions": "The barrier for holes is the channel's valence edge less the insulator's, and that for electrons is the insulator's conduction edge less the channel's. By our own rule, the glass's valence edge passes over one filled level for every 20 anions, which in oxides usually puts it 0.2 to 0.7 eV under the highest, and with nitrogen can put it further. Its conduction edge passes over up to as many empty levels that are spread over fewer than ten atoms.", "run_times": ["r²SCAN and HSE06 on the channel's crystal (4 atoms): 11 s on 16 vCPUs (Intel Xeon).", "melt, quench and vibrations of the glass with PET-MAD, 6 runs (116 atoms): 1,190 to 2,680 s each on 4 vCPUs (AMD EPYC, Intel Xeon).", "r²SCAN relaxation of the glass in the DFT code, 6 runs (116 atoms): 173 to 667 s each on 16 vCPUs (AMD EPYC).", "levels of the glass in the DFT code, once with HSE06 and twice with dielectric-dependent PBE0, 6 runs (116 atoms): 464 to 934 s each on 16 vCPUs (AMD EPYC).", "melt and quench of the insulator on the channel with PET-MAD, 10 runs (299 atoms): 878 to 6,453 s each on 16 vCPUs (AMD EPYC, Intel Xeon).", "r²SCAN relaxation of the stack in the DFT code, 10 runs (389 atoms): 375 to 1,985 s each on 16 vCPUs (AMD EPYC, Intel Xeon)."]}